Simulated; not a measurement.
{"material": "I4/mcm Ta₂Ni(110) on P4/mmm TaRu(110)", "family": "joints between two conductors", "design": {"substrate": "TaRu", "film": "Ta2Ni", "fit": 1}, "method": "One abrupt interface between two stoichiometric slabs in vacuum, at 0 K, with the film strained to the substrate. Indices are on the axes of each space group's standard setting. Each crystal was relaxed beforehand in r²SCAN+rVV10 in VASP. The learned potential PET-MAD ranked its faces and endings, and with D3 chose the arrangement, and but for magnetic metals and some other magnets set the film's thinning and inner displacements and each slab's far face, which DFT holds as they are. r²SCAN+rVV10 in our DFT code (PAW, 480 eV, dipole correction) relaxed up to 6 Å on each side of the interface, and the same atoms of each slab alone, for up to three pairs of endings. The values are those of the pair with the highest work of separation less the cost of its two cuts, which is the potential's less what the bare slabs gain in DFT.", "check_against_measurements": {"summary": "The works were compared with published values for 30 pairs. The 6 pairs of solid elements, whose values rest on estimated surface energies, were 0.27 J/m² off (root mean square), but the 24 of a metal on a carbide, nitride or boride, mostly measured as liquid drops and then raised by 28% (the median by which the solid metals' calculated surface energies exceed their liquids' measured surface tensions), were 1.3 J/m² too high on average, and their differences hardly beat predicting none (1.15 against 1.26 J/m²). The work functions of 41 faces, nearly all of elements, were 0.31 eV off, and 0.11 eV too low on average. Works between other compounds, and the distance, are unchecked. About a fifth of the library was added after this comparison: most of its magnets, ordered alloys and semimetals, every crystal of over 24 atoms, and those with Pr, Nd or a noble gas.", "properties": {"work of separation": {"bar": "missed, with an error in a change of 1.18 J/m², against a bar of 0.45 and 1.44 for predicting no change", "least_change_taken_as_resolved": "1.45 J/m²"}, "contact potential": {"bar": "missed, with an error in a change of 0.41 eV, against a bar of 0.30 and 0.82 for predicting no change", "least_change_taken_as_resolved": "0.45 eV"}}}, "warnings": ["Nothing tests how far the two crystals would react in time, or whether this interface could be grown. Other faces, endings or oxygen contents can give very different values."], "substrate": {"formula": "TaRu", "space_group": "P4/mmm", "lattice_lengths_A": [3.042, 3.042, 3.378], "face": "(110)", "cells_in_the_ending": 1, "outer_planes_before_relaxing": "TaRu, TaRu at 2.2 Å", "on_the_relaxed_bare_face": "each element's outermost atom lies at a depth of 0.0 Å for Ta and 0.2 Å for Ru", "bare_work_function_eV": 4.72}, "film": {"formula": "Ta2Ni", "space_group": "I4/mcm", "lattice_lengths_A": [6.167, 6.167, 4.831], "face": "(110)", "cells_in_the_ending": 1, "outer_planes_before_relaxing": "Ta₂, Ta at 1.4 Å, Ni₂ at 2.2 Å, Ta at 3.0 Å", "on_the_relaxed_bare_face": "each element's outermost atom lies at a depth of 0.0 Å for Ta and 2.0 Å for Ni", "note": "The lattice lengths are the unstrained crystal's, and the bare levels the strained film's.", "bare_work_function_eV": 3.96}, "fit": "4 cells of Ta₂Ni(110) on 6 of TaRu(110), with [1-13] along [1-10], in 87.2 Å² and 144 atoms; the film is strained by +3.6% and −0.1% in the plane and −1.2% along its normal", "values": {"work_of_separation_J_per_m2": 5.6, "shortest_distance_across_A": 2.47, "contact_potential_eV": -0.76}, "standard_errors": {}, "definitions": {"work_of_separation_J_per_m2": "The energy to part the interface into two relaxed slabs, with the film still strained.", "shortest_distance_across_A": "The shortest distance between an atom of the substrate and one of the film.", "contact_potential_eV": "The film's work function less the substrate's, on the bare faces that join."}, "search": ["the learned potential PET-MAD, with D3's dispersion, relaxed 30 placings of 3 pairs of endings, and has a work of separation of 5.83 J/m² for this one", "TaRu ends, before relaxing and in one cell of its face, in TaRu, TaRu at 2.2 Å", "Ta₂Ni ends, before relaxing and in one cell of its face, in Ta₂, Ta at 1.4 Å, Ni₂ at 2.2 Å, Ta at 3.0 Å"], "other_endings": ["in the same DFT with Ta₂Ni ending in Ta, Ni₂ at 0.8 Å, Ta at 1.6 Å, Ta₂ at 3.0 Å, which ranks 0.87 J/m² behind: contact potential −0.56 eV and work of separation 4.75 J/m², with a bare work function of 4.16 eV for Ta₂Ni and Ta–Ru nearest across (its joined cell's furthest atom, of Ta, moved 0.49 Å)", "in the same DFT with Ta₂Ni ending in Ni₂, Ta at 0.8 Å, Ta₂ at 2.2 Å, which ranks 0.95 J/m² behind: contact potential −0.40 eV and work of separation 4.90 J/m², with a bare work function of 4.32 eV for Ta₂Ni and Ni–Ta nearest across (its joined cell's furthest atom, of Ta, moved 1.26 Å; less sure, for a rearranged joined cell)"], "bonding": "shortest distance across 2.47 Å (Ta–Ru, the film's atom first); contacts within 1.17 times their covalent radii and 0.7 Å of both atoms' shortest: Ta–Ru 11.5 per nm² at 2.47–2.96 Å, Ta–Ta 26.4 per nm² at 2.74–3.43 Å", "structure": {"cell_A": [[0.0, 8.604, 0.0], [-10.134, 0.0, 0.0], [0.0, 0.0, 38.4]], "symbols": "Ta Ru Ta Ru Ta Ru Ta Ru Ta Ru Ta Ru Ta Ru Ta Ru Ta Ru Ta Ru Ta Ru Ta Ru Ta Ru Ta Ru Ta Ru Ta Ru Ta Ru Ta Ru Ta Ru Ta Ru Ta Ru Ta Ru Ta Ru Ta Ru Ta Ru Ta Ru Ta Ru Ta Ru Ta Ru Ta Ru Ta Ru Ta Ru Ta Ru Ta Ru Ta Ru Ta Ru Ta Ni Ni Ta Ta Ta Ta Ni Ni Ta Ta Ta Ta Ni Ni Ta Ta Ta Ta Ni Ni Ta Ta Ta Ta Ni Ni Ta Ta Ta Ta Ni Ni Ta Ta Ta Ta Ni Ni Ta Ta Ta Ta Ni Ni Ta Ta Ta Ta Ni Ni Ta Ta Ta Ta Ni Ni Ta Ta Ta Ta Ni Ni Ta Ta Ta Ta Ni Ni Ta Ta Ta", "substrate_atoms": 72, "positions_from_the_learned_potential_A": [[-6.75, 2.15, 7.16], [-5.06, 4.3, 7.35], [-6.76, 8.6, 9.32], [-5.07, 2.15, 9.44], [-6.76, 2.15, 11.54], [-5.07, 0.0, 11.55], [-6.82, 0.02, 13.74], [-5.28, 2.14, 13.69], [-6.83, 2.15, 16.07], [-5.3, 8.59, 15.76], [-6.48, 0.01, 18.52], [-4.82, 2.15, 17.77], [-6.75, 6.45, 7.16], [-5.06, 8.6, 7.35], [-6.76, 4.3, 9.32], [-5.07, 6.45, 9.44], [-6.76, 6.45, 11.54], [-5.07, 4.3, 11.55], [-6.76, 4.26, 13.82], [-5.27, 6.45, 13.66], [-6.74, 6.38, 15.91], [-4.87, 4.29, 15.76], [-6.67, 4.17, 17.95], [-4.96, 6.44, 17.77], [-3.37, 2.15, 7.16], [-1.68, 4.3, 7.35], [-3.38, 8.6, 9.32], [-1.7, 2.15, 9.44], [-3.38, 2.15, 11.54], [-1.69, 0.0, 11.55], [-3.39, 0.0, 13.69], [-1.48, 2.15, 13.66], [-3.34, 2.13, 15.62], [-1.48, 0.01, 15.76], [-3.4, 8.6, 17.7], [-1.79, 2.16, 17.79], [-3.37, 6.45, 7.16], [-1.68, 8.6, 7.35], [-3.38, 4.3, 9.32], [-1.7, 6.45, 9.44], [-3.38, 6.45, 11.54], [-1.69, 4.3, 11.55], [-3.36, 4.3, 13.62], [-1.48, 6.47, 13.68], [-3.38, 6.48, 15.62], [-1.68, 4.32, 15.78], [-3.39, 4.3, 18.59], [-1.94, 6.46, 17.79], [-10.13, 2.15, 7.16], [-8.43, 4.3, 7.35], [-0.0, 8.6, 9.32], [-8.45, 2.15, 9.44], [-10.13, 2.15, 11.54], [-8.45, 0.0, 11.55], [-10.06, 8.59, 13.72], [-8.45, 2.15, 13.72], [-10.13, 2.14, 15.94], [-8.43, 0.0, 16.0], [-0.33, 8.56, 18.52], [-8.77, 2.24, 18.04], [-10.13, 6.45, 7.16], [-8.43, 8.6, 7.35], [-0.0, 4.3, 9.32], [-8.45, 6.45, 9.44], [-10.13, 6.45, 11.54], [-8.45, 4.3, 11.55], [-10.13, 4.33, 13.72], [-8.44, 6.46, 13.72], [-10.08, 6.53, 16.06], [-8.64, 4.31, 15.8], [-0.03, 4.47, 18.08], [-8.1, 6.38, 17.98], [-9.79, 6.42, 31.24], [-9.79, 2.12, 30.83], [-8.52, 8.57, 30.82], [-0.93, 8.57, 29.98], [-8.58, 7.1, 28.65], [-0.88, 5.74, 28.65], [-0.92, 8.57, 27.27], [-8.53, 8.57, 26.53], [-9.79, 2.12, 26.53], [-9.79, 6.42, 25.76], [-9.87, 0.66, 24.42], [-2.14, 7.91, 24.4], [-9.79, 6.36, 23.01], [-9.76, 2.17, 22.28], [-8.53, 8.56, 22.39], [-0.91, 8.6, 21.46], [-8.61, 7.16, 20.3], [-1.03, 5.83, 20.23], [-4.72, 6.42, 31.24], [-4.73, 2.12, 30.83], [-3.46, 8.57, 30.82], [-5.99, 8.57, 29.98], [-3.51, 7.1, 28.65], [-5.95, 5.74, 28.65], [-5.99, 8.57, 27.27], [-3.46, 8.57, 26.53], [-4.73, 2.12, 26.53], [-4.72, 6.42, 25.76], [-4.78, 0.64, 24.4], [-7.18, 7.87, 24.42], [-4.74, 6.42, 23.0], [-4.72, 2.1, 22.26], [-3.46, 8.58, 22.25], [-6.0, 8.54, 21.46], [-3.59, 7.13, 20.16], [-5.93, 5.73, 20.17], [-2.19, 2.12, 31.24], [-2.19, 6.42, 30.83], [-0.92, 4.27, 30.82], [-3.46, 4.27, 29.98], [-0.98, 2.8, 28.65], [-3.41, 1.44, 28.65], [-3.46, 4.27, 27.27], [-0.93, 4.27, 26.53], [-2.19, 6.42, 26.53], [-2.19, 2.12, 25.76], [-2.25, 4.95, 24.39], [-4.67, 3.59, 24.38], [-2.19, 2.12, 23.01], [-2.21, 6.45, 22.28], [-0.9, 4.28, 22.25], [-3.46, 4.27, 21.44], [-0.98, 2.81, 20.2], [-3.36, 1.45, 20.16], [-7.26, 2.12, 31.24], [-7.26, 6.42, 30.83], [-5.99, 4.27, 30.82], [-8.53, 4.27, 29.98], [-6.05, 2.8, 28.65], [-8.48, 1.44, 28.65], [-8.52, 4.27, 27.27], [-5.99, 4.27, 26.53], [-7.26, 6.42, 26.53], [-7.26, 2.12, 25.76], [-7.31, 4.94, 24.4], [-9.74, 3.6, 24.41], [-7.25, 2.18, 23.0], [-7.29, 6.36, 22.26], [-6.01, 4.25, 22.22], [-8.52, 4.26, 20.86], [-5.94, 2.71, 20.17], [-8.44, 1.33, 20.34]], "relaxed_positions_A": [[-6.75, 2.15, 7.16], [-5.06, 4.3, 7.35], [-6.76, 8.6, 9.32], [-5.07, 2.15, 9.44], [-6.76, 2.15, 11.54], [-5.07, 0.0, 11.55], [-6.81, 0.02, 13.75], [-5.28, 2.15, 13.71], [-6.76, 2.09, 16.06], [-5.06, 8.61, 15.78], [-6.48, 0.05, 18.59], [-4.83, 2.17, 17.83], [-6.75, 6.45, 7.16], [-5.06, 8.6, 7.35], [-6.76, 4.3, 9.32], [-5.07, 6.45, 9.44], [-6.76, 6.45, 11.54], [-5.07, 4.3, 11.55], [-6.8, 4.28, 13.72], [-5.28, 6.46, 13.68], [-6.74, 6.48, 15.95], [-5.23, 4.3, 15.78], [-6.74, 4.17, 18.1], [-4.97, 6.43, 17.84], [-3.37, 2.15, 7.16], [-1.68, 4.3, 7.35], [-3.38, 8.6, 9.32], [-1.7, 2.15, 9.44], [-3.38, 2.15, 11.54], [-1.69, 0.0, 11.55], [-3.41, 0.01, 13.64], [-1.49, 2.17, 13.67], [-3.36, 2.32, 15.69], [-1.82, 0.01, 15.74], [-3.4, 8.61, 17.88], [-1.78, 2.17, 17.84], [-3.37, 6.45, 7.16], [-1.68, 8.6, 7.35], [-3.38, 4.3, 9.32], [-1.7, 6.45, 9.44], [-3.38, 6.45, 11.54], [-1.69, 4.3, 11.55], [-3.37, 4.3, 13.65], [-1.49, 6.44, 13.69], [-3.4, 6.29, 15.69], [-1.49, 4.31, 15.8], [-3.38, 4.31, 18.62], [-1.93, 6.47, 17.82], [-10.13, 2.15, 7.16], [-8.43, 4.3, 7.35], [-0.0, 8.6, 9.32], [-8.45, 2.15, 9.44], [-10.13, 2.15, 11.54], [-8.45, 0.0, 11.55], [-10.11, 8.58, 13.77], [-8.45, 2.14, 13.74], [-10.14, 2.03, 15.96], [-8.31, -0.0, 16.04], [-0.28, 8.57, 18.59], [-8.77, 2.21, 18.08], [-10.13, 6.45, 7.16], [-8.43, 8.6, 7.35], [-0.0, 4.3, 9.32], [-8.45, 6.45, 9.44], [-10.13, 6.45, 11.54], [-8.45, 4.3, 11.55], [-10.08, 4.32, 13.75], [-8.45, 6.47, 13.74], [-10.11, 6.62, 16.07], [-8.46, 4.3, 15.86], [-0.01, 4.46, 18.05], [-8.11, 6.43, 18.07], [-9.72, 6.46, 31.36], [-9.73, 2.16, 30.95], [-8.46, 8.61, 30.94], [-0.86, 8.61, 30.1], [-8.51, 7.14, 28.77], [-0.81, 5.78, 28.77], [-0.85, 8.61, 27.39], [-8.46, 8.61, 26.65], [-9.73, 2.16, 26.65], [-9.72, 6.46, 25.88], [-9.79, 0.7, 24.53], [-2.07, 7.94, 24.51], [-9.72, 6.41, 23.09], [-9.71, 2.21, 22.37], [-8.46, 8.61, 22.48], [-0.84, 8.64, 21.5], [-8.52, 7.22, 20.38], [-0.91, 5.87, 20.26], [-4.66, 6.46, 31.36], [-4.66, 2.16, 30.95], [-3.39, 8.61, 30.94], [-5.93, 8.61, 30.1], [-3.45, 7.14, 28.77], [-5.88, 5.78, 28.77], [-5.92, 8.61, 27.39], [-3.39, 8.61, 26.65], [-4.66, 2.16, 26.65], [-4.66, 6.46, 25.88], [-4.71, 0.68, 24.51], [-7.12, 7.92, 24.53], [-4.67, 6.45, 23.12], [-4.66, 2.15, 22.39], [-3.39, 8.61, 22.34], [-5.94, 8.58, 21.5], [-3.46, 7.09, 20.28], [-5.87, 5.79, 20.25], [-2.12, 2.16, 31.36], [-2.12, 6.46, 30.95], [-0.86, 4.31, 30.94], [-3.39, 4.31, 30.1], [-0.91, 2.84, 28.77], [-3.34, 1.48, 28.77], [-3.39, 4.31, 27.39], [-0.86, 4.31, 26.65], [-2.12, 6.46, 26.65], [-2.12, 2.16, 25.88], [-2.17, 4.98, 24.5], [-4.61, 3.64, 24.5], [-2.11, 2.17, 23.11], [-2.12, 6.47, 22.39], [-0.83, 4.32, 22.33], [-3.38, 4.31, 21.51], [-0.92, 2.84, 20.24], [-3.32, 1.53, 20.28], [-7.19, 2.16, 31.36], [-7.19, 6.46, 30.95], [-5.92, 4.31, 30.94], [-8.46, 4.31, 30.1], [-5.98, 2.84, 28.77], [-8.41, 1.48, 28.77], [-8.45, 4.31, 27.39], [-5.93, 4.31, 26.65], [-7.19, 6.46, 26.65], [-7.19, 2.16, 25.88], [-7.24, 4.98, 24.52], [-9.68, 3.64, 24.52], [-7.2, 2.21, 23.09], [-7.21, 6.41, 22.37], [-5.95, 4.3, 22.34], [-8.46, 4.32, 21.03], [-5.87, 2.75, 20.27], [-8.39, 1.4, 20.39]], "largest_force_eV_per_A": 0.078}, "run_times": ["structure search with the learned potential PET-MAD and D3 (144 atoms): 340 s on 16 vCPUs (AMD EPYC).", "r²SCAN+rVV10 relaxation of a slab in our DFT code, 7 runs (72 to 144 atoms): 69 to 2,004 s each on 16 vCPUs (AMD EPYC, Intel Xeon).", "r²SCAN+rVV10 single point of a slab in our DFT code, 3 runs (144 atoms): 256 to 394 s each on 60 vCPUs (Intel Xeon).", "r²SCAN+rVV10 single point of a slab in our DFT code, 4 runs (72 atoms): 37 to 84 s each on 16 vCPUs (AMD EPYC)."]}